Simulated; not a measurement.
{"formula": "BaSi4O9", "space_group": "P-6c2", "property": "pair of antisites", "of": {"defect": "Ba and Si on each other's sites", "ends_as": "another defect, in which an exchanged atom lies far from the site that it was given", "charge": 0}, "method": {"name": "r²SCAN supercell, relaxed in a fixed cell", "program": "dft", "known_error": "It wasn't checked against measurement; in seven tests a larger cell changed it by up to 0.34 eV, and may change it by more where the two atoms aren't neighbours or leave their sites."}, "notes": ["Two nearby atoms of unlike elements, from among Ba and Si, were exchanged in a supercell of 84 atoms that repeats every 11.3 Å, and all atoms were relaxed in the fixed cell.", "Only the neutral defect was calculated, though in a crystal with a gap a charged one may cost less.", "An element's sites are numbered in the order in which the structure lists them.", "The remaining notes are on the crystal's structure and ground state.", "The gap in r²SCAN is typically 20 to 30% too narrow, by our tests."], "caution": "Some of these results are doubtful; see the notes after them.", "structure": {"cell": {"a": 6.511, "c": 9.376}, "sites": [["Ba", "2a", 0, 0, 0], ["Si", "2c", "1/3", "2/3", 0], ["Si", "6k", 0.4544, 0.0328, 0.25], ["O", "6k", 0.4024, 0.2567, 0.25], ["O", "12l", 0.1102, 0.4395, 0.107]], "relaxed_in": "r²SCAN", "starting_structure": "a calculated one from the Materials Project"}, "values": {"energy_to_exchange_two_nearby_atoms_eV": 8.22}, "ground_state": {"method": "r²SCAN", "program": "dft", "energy_above_hull_meV_per_atom": 9, "magnetic_order": "none"}, "notes_on_the_results": {"notes": ["The cheapest pair is Ba–Si2 (3.70 Å), whose exchange takes 8.22 eV.", "The exchanged Si ends 1.6 Å and the exchanged Ba ends 0.8 Å from the site that it was given, so the energy is that of what the swap turns into, and not of a plain pair of antisites. The distances that shorten by 0.4 Å or more, to under 3.6 Å, are 1 O–Si from 2.77 to 1.52 Å, 2 O–Si from 2.77 to 1.69 Å, 1 O–Si from 3.28 to 1.69 Å, 2 Ba–O from 3.28 to 2.73 Å, 1 Ba–Si from 3.70 to 3.14 Å, 2 Ba–O from 3.62 to 2.89 Å and 22 more, which may include new bonds. Besides, 1 Si, 1 Ba and 3 O move by 0.7 to 2.3 Å.", "The crystal's gap in r²SCAN is 5.05 eV, and the swap leaves 4.0 electrons in it, about 0.5 eV above the valence band.", "A learned potential (PET-OMat) gave DFT its first guess. It also pushed the atoms around this pair to look for other minima, and the lowest that it reached in that way led DFT to the form that counts. Also relaxed: Ba–Si2 (3.70 Å) from its first guess, 0.64 eV higher. A further pair was relaxed only with that potential, which puts Ba–Si1 (3.76 Å) higher, though it can misrank them."]}, "run_times": {"this_property": ["The learned potential PET-OMat, relaxations of a supercell with an antisite pair (84 atoms, 2 defect positions): 1.9 min on 16 vCPUs (AMD EPYC).", "r²SCAN relaxation in a fixed cell, 3 runs (84 atoms, 9 k-points, 7 steps): 30 to 41 s each on 16 vCPUs (AMD EPYC), summing to 1.8 min.", "r²SCAN single point, 5 runs (84 atoms): from 24 s (16 k-points) to 1.7 min (9 k-points, spin-polarised) on 16 vCPUs (AMD EPYC), summing to 4.2 min.", "r²SCAN single point, 2 runs (28 atoms): 12 s (3×3×3 k-mesh) and 17 s (48 k-points) on 4 vCPUs.", "Together these used 2.1 vCPU-hours.", "Its runs, timed or not, include those on the perfect crystal."]}}